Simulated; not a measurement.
{"formula": "Mn12O5F19", "space_group": "P1", "property": "Bader charges", "method": {"name": "r²SCAN+U (U = 1.7 eV on Mn), with Bader's analysis of the density", "program": "our DFT code", "known_error": "In our tests on over 100 crystals, our DFT code's and VASP's mean charges of an element differed by 0.01 e in the median, and by about 0.3 e at most, in perchlorates, where our DFT code's match a calculation with all the electrons."}, "notes": ["Sites are numbered by element in the order of the structure's list, and are given only where an element's atoms differ by 0.05 e or more.", "A Bader charge is not an oxidation state: in a salt it's usually smaller, and in an alloy it also counts how the atoms share the space.", "Our own script averages the atoms' charges, and gives any maximum of the density on a bond between two like atoms of a non-metal or metalloid to those atoms.", "Electrons between the atoms, as in an electride, count as an atom's unless the density has a maximum there.", "The remaining notes are on the crystal's structure and ground state.", "r²SCAN+U can choose the wrong magnetic order, or give one to a crystal that really has none."], "caution": "The crystal's structure or ground state is in some doubt; see the notes after the results.", "structure": {"cell": {"a": 4.855, "b": 5.759, "c": 15.579, "alpha": 93.06, "beta": 89.6, "gamma": 93.36}, "sites": [["Mn", "1a", 0, 0, 0], ["Mn", "1a", -0.0108, 1.0069, 0.3364], ["Mn", "1a", 0.0137, 0.3278, 0.1634], ["Mn", "1a", 0.4792, 0.4653, 0.9963], ["Mn", "1a", 0.4673, 0.8138, 0.1606], ["Mn", "1a", 0.476, 0.5225, 0.3232], ["Mn", "1a", 0.5165, 0.4706, 0.659], ["Mn", "1a", 0.5189, 0.8032, 0.4989], ["Mn", "1a", 0.5139, 0.811, 0.826], ["Mn", "1a", 0.9212, 0.4056, 0.4946], ["Mn", "1a", 0.9872, 0.9539, 0.6586], ["Mn", "1a", 0.9886, 0.2771, 0.8217], ["O", "1a", 0.2062, 0.2666, 0.0595], ["O", "1a", 0.2697, 0.5405, 0.221], ["O", "1a", 0.6958, 0.5958, 0.4232], ["O", "1a", 0.7515, 0.7309, 0.5922], ["O", "1a", 0.7877, 0.0067, 0.7617], ["F", "1a", 0.2593, -0.0147, 0.5635], ["F", "1a", 0.2386, 0.2217, 0.7126], ["F", "1a", 0.2333, 0.0355, 0.8859], ["F", "1a", 0.2146, 0.3154, 0.3828], ["F", "1a", 0.2125, 0.0432, 0.224], ["F", "1a", 0.2862, 0.4991, 0.5481], ["F", "1a", 0.2606, 0.5235, 0.8789], ["F", "1a", 0.2599, 0.7632, 0.0445], ["F", "1a", 0.2661, 0.7294, 0.7175], ["F", "1a", 0.2621, 0.8066, 0.3997], ["F", "1a", 0.7016, 0.7851, 0.2728], ["F", "1a", 0.7286, 0.7531, 0.9429], ["F", "1a", 0.7293, 0.5139, 0.7766], ["F", "1a", 0.7309, 0.5543, 0.1041], ["F", "1a", 0.7427, 0.0874, 0.441], ["F", "1a", 0.757, 0.2394, 0.9356], ["F", "1a", 0.7926, 0.2409, 0.605], ["F", "1a", 0.7557, 0.0601, 0.1131], ["F", "1a", 0.7739, 0.2977, 0.2679]], "relaxed_in": "r²SCAN+U (U = 1.7 eV on Mn)", "starting_structure": "a calculated one from the Materials Project"}, "values": {"mean_charges_e": {"Mn": 1.77, "O": -1.18, "F": -0.81}, "charges_of_unlike_sites_e": {"Mn1": 1.75, "Mn2": 1.68, "Mn3": 1.88, "Mn4": 1.71, "Mn5": 1.69, "Mn6": 1.9, "Mn7": 1.67, "Mn8": 1.91, "Mn9": 1.72, "Mn10": 1.65, "Mn11": 1.89, "Mn12": 1.76, "O1": -1.17, "O2": -1.17, "O3": -1.17, "O4": -1.22, "O5": -1.16, "F1": -0.75, "F2": -0.79, "F3": -0.82, "F4": -0.79, "F5": -0.82, "F6": -0.82, "F7": -0.81, "F8": -0.81, "F9": -0.82, "F10": -0.79, "F11": -0.79, "F12": -0.81, "F13": -0.81, "F14": -0.82, "F15": -0.82, "F16": -0.82, "F17": -0.82, "F18": -0.8, "F19": -0.79}, "mean_basin_volumes_Å3": {"Mn": 9.2, "O": 13.9, "F": 13.4}}, "ground_state": {"method": "r²SCAN+U", "program": "our DFT code", "energy_above_hull_meV_per_atom": 56, "magnetic_order": "ferromagnetic", "kind_of_order_is_decided_in_this_method": false}, "notes_on_the_results": {"notes": ["The remaining notes are on the crystal's structure and ground state.", "The magnetic order is undecided, since the lowest states are too close to rank with confidence.", "The ground state's Fermi level lies about 1.4 eV below a gap of about 1.5 eV, with 5 holes between them for every 36 atoms.", "The crystal comes out as a metal with its U, which suits insulators: a U favours moments, and an order of charges or orbitals that would open a gap can be missed."]}, "run_times": {"this_property": ["Our DFT code, r²SCAN+U single point with Bader charges (36 atoms, 224 k-points, spin-polarised): 31 min on 16 vCPUs (Intel Xeon)."]}}